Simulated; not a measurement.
{"material": "amorphous Si₀.₇Ca₀.₃O₁.₇ on GaAs", "family": "amorphous insulators on silicon, germanium and other cubic channels", "design": {"channel": "GaAs", "host": "Si", "guest": "Ca", "share": 0.3, "nitrogen": 0}, "what": "one cell of amorphous Si₀.₇Ca₀.₃O₁.₇", "formula": "Ca13O73Si30", "method": "Quenched from the melt with the learned potential PET-MAD, which also gave the vibrations, and relaxed with its cell in r²SCAN (our DFT code). The gap with vibrations is from one snapshot, so its difference from the gap at rest is noisy. A gap is at Γ. It passes over one filled level for every 20 anions, and up to as many empty ones that are spread over fewer than ten atoms. The optical permittivity is from r²SCAN in VASP.", "check_against_measurements": {"summary": "This method failed its check, against internal photoemission from one group on 12 channels and photoemission from seven groups on silicon. Between channels, a change in the insulator's conduction edge over the channel's valence edge was 0.68 eV off (root mean square), where 0.5 was allowed and predicting no change gives 0.70. A change of insulator was 0.69 eV off for electrons, against 0.64, and 0.87 for holes, against 0.92. Without silica, both were about twice as far off as predicting no change. Against internal photoemission, the conduction edges of insulators other than silica lay 0.5 eV too low on silicon, on average, and 0.5 eV too high on germanium. Barriers for holes were 0.7 eV too high on average, and Al₂O₃'s and HfO₂'s on silicon 0.9 to 2.3 eV too high. Nine of the alloy channels weren't compared, SiGe among them. The channel's gap, which the barrier for electrons subtracts, is unchecked, as are the density, the permittivity and the bonds.", "properties": {}}, "caveats": ["By our own rule, a cell is partly crystallised if its cations' strongest Bragg peak is over half a perfect crystal's. Glassy ones have 0.15 to 0.4 of it, and some lie between.", "The hybrid's gaps of these glasses can miss those of real films by about 2 eV either way. Silica's is 9.9 eV against a measured 8.9 (Afanas'ev and Stesmans, 2000)."], "quench_ps": 13.8, "partly_crystallised": false, "density_g_cm3": 2.416, "optical_permittivity_zz": 2.343, "gap_ev": {"r2scan": 4.719, "hse06": 5.712, "dielectric_dependent_pbe0": 8.172, "dielectric_dependent_pbe0_with_vibrations": 7.985}, "cations": {"Ca": {"anions_around": 5.538, "median_bond_angstrom": 2.39}, "Si": {"anions_around": 4.0, "median_bond_angstrom": 1.624}}, "largest_force_left_ev_angstrom": 0.044, "structure_from_learned_potential": {"lattice_angstrom": [[12.213, 0.0, 0.0], [0.0, 12.213, 0.0], [0.0, 0.0, 12.213]], "sites_fractional": [["O", 0.3914, 0.8882, 0.937], ["O", 0.7954, 0.3914, 0.0436], ["O", 0.5728, 0.6599, 0.8865], ["O", 0.1659, 0.5842, 0.1321], ["Ca", 0.4675, 0.5787, 0.0226], ["O", 0.4158, 0.2193, 0.6387], ["O", 0.7116, 0.956, 0.7084], ["Si", 0.0663, 0.0993, 0.2157], ["Si", 0.6748, 0.4387, 0.0733], ["Si", 0.5393, 0.5848, 0.4688], ["O", 0.9893, 0.9934, 0.248], ["Ca", 0.5502, 0.9226, 0.8456], ["Si", 0.9556, 0.3151, 0.3125], ["O", 0.5749, 0.7909, 0.7135], ["Ca", 0.6497, 0.0757, 0.5711], ["O", 0.7264, 0.2452, 0.5644], ["Ca", 0.7608, 0.5678, 0.6507], ["Si", 0.8337, 0.8506, 0.9925], ["Si", 0.2676, 0.246, 0.8516], ["Si", 0.9623, 0.4915, 0.4769], ["O", 0.9206, 0.6062, 0.423], ["O", 0.987, 0.9969, 0.593], ["O", 0.653, 0.4467, 0.2056], ["O", 0.9729, 0.8055, 0.4961], ["Si", 0.2498, 0.7927, 0.6251], ["Si", 0.9235, 0.404, 0.0689], ["O", 0.5024, 0.3068, 0.2422], ["O", 0.7891, 0.77, 0.3806], ["O", 0.9197, 0.8612, 0.894], ["O", 0.4678, 0.0387, 0.7437], ["O", 0.2874, 0.3712, 0.8206], ["Ca", 0.1097, 0.1727, 0.6149], ["O", 0.9376, 0.3741, 0.1979], ["Si", 0.4195, 0.8608, 0.0616], ["Si", 0.6632, 0.0156, 0.3112], ["O", 0.1165, 0.8494, 0.1426], ["Si", 0.2426, 0.4935, 0.8467], ["Si", 0.3142, 0.024, 0.2381], ["O", 0.2545, 0.1537, 0.7527], ["O", 0.8925, 0.855, 0.1108], ["O", 0.3406, 0.5756, 0.8784], ["O", 0.2736, 0.1024, 0.5158], ["O", 0.8436, 0.2817, 0.3756], ["O", 0.3925, 0.1312, 0.2237], ["O", 0.0532, 0.1395, 0.0925], ["Si", 0.6856, 0.8321, 0.6604], ["Si", 0.2713, 0.9743, 0.4726], ["O", 0.5927, 0.6884, 0.4029], ["O", 0.5508, 0.8799, 0.0861], ["O", 0.7777, 0.7307, 0.9686], ["O", 0.3284, 0.96, 0.3542], ["O", 0.3162, 0.8915, 0.5635], ["Si", 0.6623, 0.8004, 0.4102], ["Si", 0.0991, 0.5693, 0.0211], ["O", 0.9699, 0.5268, 0.0394], ["O", 0.5347, 0.4814, 0.3835], ["Si", 0.1057, 0.2568, 0.0484], ["O", 0.9813, 0.7735, 0.2883], ["O", 0.701, 0.0143, 0.1833], ["O", 0.9966, 0.318, 0.0009], ["O", 0.4151, 0.6199, 0.5062], ["Ca", 0.2514, 0.455, 0.2291], ["Ca", 0.4703, 0.6467, 0.7257], ["O", 0.0221, 0.196, 0.3019], ["Ca", 0.262, 0.7556, 0.9071], ["O", 0.8562, 0.4278, 0.5326], ["O", 0.2628, 0.601, 0.3452], ["O", 0.6116, 0.8926, 0.3295], ["O", 0.7726, 0.5713, 0.8336], ["O", 0.9435, 0.2183, 0.5461], ["O", 0.4126, 0.2364, 0.418], ["O", 0.6738, 0.5673, 0.0385], ["O", 0.5983, 0.5643, 0.5841], ["O", 0.7329, 0.9373, 0.9859], ["Si", 0.9987, 0.8654, 0.1908], ["Si", 0.4033, 0.1537, 0.5228], ["Si", 0.5297, 0.4401, 0.2564], ["Si", 0.638, 0.9827, 0.0708], ["O", 0.1397, 0.9456, 0.4569], ["O", 0.3454, 0.9369, 0.1462], ["Ca", 0.8856, 0.9259, 0.7329], ["Si", 0.8361, 0.2895, 0.5146], ["O", 0.1579, 0.4735, 0.9468], ["Ca", 0.9201, 0.0758, 0.4252], ["O", 0.3769, 0.7365, 0.0833], ["Ca", 0.9301, 0.673, 0.8622], ["O", 0.2488, 0.4892, 0.5333], ["O", 0.7971, 0.7586, 0.679], ["O", 0.1743, 0.3166, 0.1402], ["Ca", 0.2376, 0.7329, 0.2125], ["Si", 0.9153, 0.7374, 0.3965], ["O", 0.1376, 0.3384, 0.6442], ["Si", 0.475, 0.1963, 0.3081], ["O", 0.1916, 0.0713, 0.2413], ["O", 0.397, 0.206, 0.8711], ["O", 0.4842, 0.0561, 0.5083], ["O", 0.0184, 0.4078, 0.3881], ["O", 0.2223, 0.7032, 0.5308], ["O", 0.5758, 0.077, 0.0078], ["O", 0.0419, 0.5246, 0.5761], ["Si", 0.1537, 0.4639, 0.6241], ["O", 0.6644, 0.8547, 0.53], ["O", 0.1793, 0.5342, 0.7361], ["O", 0.4331, 0.4971, 0.1884], ["Si", 0.0561, 0.894, 0.5487], ["Si", 0.2866, 0.6019, 0.4724], ["Ca", 0.4892, 0.2271, 0.0389], ["O", 0.7524, 0.0353, 0.4042], ["O", 0.1247, 0.8425, 0.6513], ["O", 0.3116, 0.7518, 0.7301], ["Si", 0.3955, 0.142, 0.7477], ["O", 0.0935, 0.675, 0.9425], ["O", 0.5798, 0.1195, 0.3186], ["O", 0.5749, 0.3806, 0.0132], ["O", 0.1805, 0.2204, 0.9435], ["Si", 0.6952, 0.6318, 0.9229]]}, "structure_after_r2scan": {"lattice_angstrom": [[11.96, -0.193, 0.101], [-0.193, 11.931, -0.411], [0.101, -0.411, 12.213]], "sites_fractional": [["O", 0.3986, 0.8978, 0.9469], ["O", 0.7895, 0.3757, 0.0428], ["O", 0.6005, 0.5965, 0.8441], ["O", 0.1752, 0.5932, 0.1054], ["Ca", 0.4747, 0.5621, 0.0015], ["O", 0.4358, 0.2307, 0.6465], ["O", 0.7303, 0.9484, 0.7299], ["Si", 0.0641, 0.0936, 0.2068], ["Si", 0.676, 0.4428, 0.0676], ["Si", 0.5269, 0.5882, 0.4664], ["O", 0.9886, 0.9838, 0.241], ["Ca", 0.5624, 0.9354, 0.8548], ["Si", 0.9469, 0.3099, 0.3127], ["O", 0.5786, 0.7917, 0.7296], ["Ca", 0.6493, 0.0655, 0.5926], ["O", 0.721, 0.2459, 0.5783], ["Ca", 0.7309, 0.5337, 0.6704], ["Si", 0.846, 0.8438, 0.9852], ["Si", 0.2668, 0.2346, 0.8445], ["Si", 0.9523, 0.4991, 0.4815], ["O", 0.9175, 0.616, 0.432], ["O", 0.9739, 0.0096, 0.6543], ["O", 0.6478, 0.4629, 0.199], ["O", 0.9529, 0.8359, 0.5006], ["Si", 0.2355, 0.7977, 0.6324], ["Si", 0.9199, 0.3915, 0.07], ["O", 0.5032, 0.3041, 0.2343], ["O", 0.7841, 0.7756, 0.3741], ["O", 0.9336, 0.8674, 0.8881], ["O", 0.5073, 0.0578, 0.7447], ["O", 0.2802, 0.3603, 0.8102], ["Ca", 0.1022, 0.1693, 0.6154], ["O", 0.9324, 0.3577, 0.1956], ["Si", 0.4356, 0.8588, 0.0631], ["Si", 0.6683, 0.0202, 0.3247], ["O", 0.1255, 0.8392, 0.1392], ["Si", 0.2384, 0.4881, 0.8344], ["Si", 0.3097, 0.0151, 0.2491], ["O", 0.2723, 0.1366, 0.7423], ["O", 0.8998, 0.8253, 0.1031], ["O", 0.3388, 0.5737, 0.874], ["O", 0.2806, 0.1212, 0.5148], ["O", 0.8315, 0.2761, 0.3746], ["O", 0.396, 0.1211, 0.2491], ["O", 0.0464, 0.1234, 0.0826], ["Si", 0.6974, 0.8219, 0.6728], ["Si", 0.2563, 0.9868, 0.4875], ["O", 0.5843, 0.6918, 0.4043], ["O", 0.5706, 0.8832, 0.0794], ["O", 0.7599, 0.7446, 0.9412], ["O", 0.2922, 0.9499, 0.3621], ["O", 0.2971, 0.9064, 0.5773], ["Si", 0.6588, 0.8061, 0.4185], ["Si", 0.0882, 0.5705, 0.0064], ["O", 0.9699, 0.5162, 0.0543], ["O", 0.5148, 0.4841, 0.3741], ["Si", 0.0988, 0.2405, 0.0336], ["O", 0.985, 0.7718, 0.2931], ["O", 0.7195, 0.0083, 0.1995], ["O", 0.9868, 0.2991, 0.9933], ["O", 0.4026, 0.6295, 0.507], ["Ca", 0.2379, 0.4619, 0.2098], ["Ca", 0.463, 0.6454, 0.7197], ["O", 0.0203, 0.1932, 0.2972], ["Ca", 0.2558, 0.7572, 0.9162], ["O", 0.8474, 0.4275, 0.535], ["O", 0.2598, 0.6102, 0.3354], ["O", 0.6049, 0.8987, 0.3445], ["O", 0.8188, 0.5592, 0.8338], ["O", 0.9396, 0.2122, 0.5354], ["O", 0.4356, 0.2545, 0.4302], ["O", 0.6923, 0.5694, 0.0283], ["O", 0.5821, 0.562, 0.5785], ["O", 0.766, 0.9553, 0.9945], ["Si", 0.0035, 0.8495, 0.1872], ["Si", 0.416, 0.1668, 0.5254], ["Si", 0.5207, 0.4439, 0.2453], ["Si", 0.6624, 0.9902, 0.0806], ["O", 0.1168, 0.9806, 0.5], ["O", 0.3594, 0.9206, 0.1641], ["Ca", 0.8766, 0.0158, 0.8146], ["Si", 0.8293, 0.2829, 0.5139], ["O", 0.1402, 0.4692, 0.9239], ["Ca", 0.9304, 0.0556, 0.4223], ["O", 0.3971, 0.7291, 0.0704], ["Ca", 0.9497, 0.6953, 0.7912], ["O", 0.2323, 0.4881, 0.5077], ["O", 0.7916, 0.7281, 0.6745], ["O", 0.1788, 0.307, 0.1175], ["Ca", 0.2558, 0.7369, 0.207], ["Si", 0.9099, 0.7458, 0.4005], ["O", 0.1292, 0.3401, 0.6319], ["Si", 0.4867, 0.2029, 0.3154], ["O", 0.1929, 0.0707, 0.2265], ["O", 0.3989, 0.2091, 0.8761], ["O", 0.4869, 0.0593, 0.5045], ["O", 0.0094, 0.4134, 0.3871], ["O", 0.208, 0.7079, 0.53], ["O", 0.6012, 0.088, 0.0261], ["O", 0.0334, 0.5334, 0.5836], ["Si", 0.1481, 0.4665, 0.6112], ["O", 0.6683, 0.8544, 0.5451], ["O", 0.1944, 0.5359, 0.7218], ["O", 0.4244, 0.4897, 0.1727], ["Si", 0.0329, 0.9093, 0.5862], ["Si", 0.2753, 0.6079, 0.4635], ["Ca", 0.489, 0.226, 0.0443], ["O", 0.7551, 0.0385, 0.4216], ["O", 0.1045, 0.8354, 0.6652], ["O", 0.3005, 0.761, 0.7339], ["Si", 0.416, 0.1476, 0.7469], ["O", 0.0763, 0.673, 0.9289], ["O", 0.5968, 0.1331, 0.3202], ["O", 0.5704, 0.384, 0.0067], ["O", 0.1642, 0.1989, 0.9198], ["Si", 0.7188, 0.6148, 0.906]]}, "run_times": ["r²SCAN and HSE06 on the channel's crystal in our DFT code (8 atoms): 46 s on 16 vCPUs (Intel Xeon).", "melt, quench and vibrations of the glass with PET-MAD, 6 runs (116 atoms): 2,373 to 3,043 s each on 4 vCPUs (AMD EPYC).", "r²SCAN relaxation of the glass in our DFT code, 6 runs (116 atoms): 282 to 1,093 s each on 16 vCPUs (AMD EPYC, Intel Xeon).", "levels of the glass in our DFT code, once with HSE06 and twice with dielectric-dependent PBE0, 6 runs (116 atoms): 269 to 482 s each on 16 vCPUs (AMD EPYC, Intel Xeon).", "melt and quench of the insulator on the channel with PET-MAD, 10 runs (243 atoms): 839 to 1,523 s each on 16 vCPUs (AMD EPYC, Intel Xeon).", "r²SCAN relaxation of the stack in our DFT code, 10 runs (243 atoms): 170 to 645 s each on 16 vCPUs (AMD EPYC, Intel Xeon)."]}